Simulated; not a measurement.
{"formula": "NbS2ICl", "space_group": "P-1", "property": "spin–orbit splittings at the band edges", "method": {"name": "r²SCAN with spin–orbit coupling", "program": "dft", "known_error": "In our tests on 11 semiconductors with no atom heavier than tellurium, r²SCAN's split-off energies were typically 5% under the measured ones (in Carrier and Wei, arXiv:cond-mat/0403409), while its gaps are usually too narrow, and its spin splittings have had only one test against measurement (Sakano et al., arXiv:1205.3005)."}, "notes": ["The bands, and so the gap, were made self-consistent with spin–orbit coupling, with no atom moved.", "The crystal has an inversion, which with time reversal keeps every level twofold, so no band's spins are split.", "Coordinates of k are in the reciprocal axes of the conventional cell.", "The remaining notes are on the crystal's structure and ground state.", "The gap in r²SCAN+rVV10 is typically 20 to 30% too narrow, by our tests."], "structure": {"cell": {"a": 6.456, "b": 6.808, "c": 7.129, "alpha": 87.34, "beta": 68.91, "gamma": 60.71}, "sites": [["Nb", "2i", 0.1377, 0.1127, 0.4998], ["S", "2i", 0.1203, 0.9735, 0.1912], ["S", "2i", 0.2093, 0.7487, 0.6296], ["I", "2i", 0.2394, 0.4377, 0.2389], ["Cl", "2i", 0.3791, 0.1404, 0.7154]], "relaxed_in": "r²SCAN+rVV10", "starting_structure": "a calculated one, made by putting other elements into a structure from the Materials Project or the Crystallography Open Database and relaxing it with the learned potential PET-OMat"}, "values": {"r²SCAN_gap_without_the_coupling_eV": 1.62, "r²SCAN_gap_with_the_coupling_eV": 1.59, "valence_top_at": "zone-boundary point k = (0, 0.5, 0)", "conduction_bottom_at": "zone-boundary point k = (0.5, 0.5, 0)", "valence_spin_splitting_meV": 0, "valence_spin_splitting_coefficient_α_eV_Å": 0, "conduction_spin_splitting_meV": 0, "conduction_spin_splitting_coefficient_α_eV_Å": 0}, "ground_state": {"method": "r²SCAN+rVV10", "program": "dft", "energy_above_hull_meV_per_atom": 6, "magnetic_order": "none"}, "notes_on_the_results": {"notes": ["Without the coupling, neither edge is a threefold level that lies clear of the other bands, so no split-off energy is given."]}, "run_times": {"this_property": ["r²SCAN single point, 2 runs (10 atoms): 10 s (48 k-points) and 12 s (180 k-points) on 4 vCPUs.", "r²SCAN single point with band energies, 3 runs (10 atoms, 48 k-points): from 8 s (bands at 30 k-points) to 23 s (bands at 61 k-points) on 4 vCPUs, summing to 44 s.", "r²SCAN+SOC single point with band energies (10 atoms, 48 k-points, with a search for the band edges over many further k-points): 12 s on 16 vCPUs (AMD EPYC).", "Together these used 7.6 vCPU-minutes."]}}